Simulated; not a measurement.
{"formula": "LiMn2SnO6", "space_group": "P1", "property": "effective masses", "method": {"name": "r²SCAN+U without spin–orbit coupling or phonons, as the bare bands' conductivity masses, averaged over each edge's carriers at 300 K", "program": "The DFT code and BoltzTraP2 26.3.1", "known_error": "Our tests don't cover masses that fail their checks, or that are from a gap under 0.1 eV."}, "notes": ["Carrier masses, by BoltzTraP2 on the DFT code's bands in r²SCAN+U without spin–orbit coupling, whose gap is 0.07 eV. They are averaged over the carriers in all of a band edge's valleys at 300 K, with one relaxation time. Below, k is in the reciprocal axes of the conventional cell. The figures in these notes are only a guide, and aren't given as values.", "These masses can depend strongly on the U, and with the same U two codes differed by a quarter in one of our tests. Real carriers in such a crystal may hop as small polarons, which are left out.", "The remaining notes are on the crystal's structure and ground state.", "In our tests on oxides, the gap in r²SCAN with a U missed measured ones by 0.5 eV on average, and was about as often too wide as too narrow.", "r²SCAN+U can choose the wrong magnetic order, or give one to a crystal that really has none."], "caution": "Some of these results are doubtful; see the notes after them.", "values": {"electron_mass_mₑ": null, "hole_mass_mₑ": null}, "structure": {"cell": {"a": 5.007, "b": 5.11, "c": 5.308, "alpha": 63.53, "beta": 89.67, "gamma": 61.4}, "sites": [["Li", "1a", 0, 0, 0], ["Mn", "1a", 0.214, 0.5643, 0.6328], ["Mn", "1a", 0.7266, 0.5464, 0.1449], ["Sn", "1a", 0.5128, 0.9713, 0.5292], ["O", "1a", 0.1144, 0.0374, 0.3626], ["O", "1a", 0.3202, 0.11, 0.8312], ["O", "1a", 0.4495, 0.446, 0.3611], ["O", "1a", 0.5753, 0.4864, 0.844], ["O", "1a", 0.8365, 0.7229, 0.3559], ["O", "1a", 0.9357, 0.722, 0.8474]], "relaxed_in": "r²SCAN+U (U = 1.7 eV on Mn)", "starting_structure": "a calculated one from the Alexandria database"}, "ground_state": {"method": "r²SCAN+U", "program": "dft", "energy_above_hull_meV_per_atom": 106, "magnetic_order": "ferromagnetic"}, "notes_on_the_results": {"notes": ["Electrons, whose edge lies at the zone-boundary point k = (0, 0.5, 0): 0.78 mₑ at 16° from a, 0.94 at 17° from c and 8.16 at 8° from the normal to the ac plane, with a harmonic mean of 1.22. Their density-of-states mass, that of one band with both spins which would hold as many carriers as all their valleys do, is 1.09 mₑ. At the edge's own wavevector, the next band of its spin lies 1.37 eV higher. Among the states within 0.1 eV of the edge, that vertical distance falls to about 1.22 eV. The other spin's edge lies about 2.06 eV higher.", "Holes, whose edge lies at the zone-boundary point k = (0, 0.5, 0.5): 0.53 mₑ at 14° from the normal to the ac plane, 1.27 at 15° from [110] and 3.54 at 18° from [10−1], with a harmonic mean of 1.02. Their density-of-states mass, that of one band with both spins which would hold as many carriers as all their valleys do, is 0.82 mₑ. At the edge's own wavevector, the next band of its spin lies 1.42 eV lower. Among the states within 0.1 eV of the edge, that vertical distance falls to about 1.22 eV. The other spin's edge lies about 1.48 eV lower.", "With a gap under 0.1 eV the masses are unsure, since a slight error in the levels could close it, or change a light mass greatly.", "The remaining notes are on the crystal's structure and ground state.", "The gap depends on the magnetic order: on the k-points of the final runs in r²SCAN+U, an order with opposed spins at +9.9 meV per Mn has a gap of about 0.6 eV, where the given order has none."]}, "run_times": {"this_property": ["r²SCAN+U single point with band energies, 5 runs (10 atoms, 10×10×10 k-mesh, spin-polarised): from 26 s (bands at 267 k-points) to 2.0 min (bands at 312 k-points) on 16 vCPUs, summing to 6.3 min.", "BoltzTraP2, band interpolation and Boltzmann transport (10 atoms, 2 bands, 799 irreducible k-points): 21 s on 4 vCPUs (AMD EPYC).", "Together these used 1.7 vCPU-hours."]}}